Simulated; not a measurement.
{"formula": "SrIrPdGe2", "space_group": "P4/nmm", "property": "orbital make-up of the electronic states", "method": {"name": "r²SCAN, with Löwdin's projections of the states", "program": "our DFT code", "known_error": "In our tests on 61 crystals, our DFT code and VASP agreed within 0.05 eV on a centre and 1 point on a share nine times in ten, but another choice of orbitals often changes a share by 10 to 60% of itself, and typically moves a centre by 0.1 eV, or by 0.3 for an early metal's d and 0.7 for a metal's p."}, "notes": ["Our DFT code projects the states on free atoms' orbitals, made orthogonal by Löwdin's method, and our own script averages over energy, so counts and shares are approximate.", "A shell's centre is the mean energy of the middle 80% of its filled states, over all its element's atoms, and its marks are the means around their 10% and 90% points. Its count includes its share of the bonds, so a formally empty shell has one too.", "Energies are from the Fermi level, and states are counted down to −12 eV, or −17 for Ge 4s and Ge 4p. A shell may have gaps between its marks, so its centre is a mean and needn't be a level. Weight in a distant band can pull a mark far out, and the centre too.", "Densities of states are of both spins, and are converged to about 5%, except beside narrow peaks and in dips. Those at the Fermi level are averaged over about 0.1 eV, so beside a steep edge they take in its tail.", "The rest of the states lies in shells that aren't named, such as most elements' outer s, or in no orbital, as between the atoms. Most metals' empty p shells aren't projected on, so their neighbours' counts and shares take in part of that weight.", "The empty d shell of Sr is projected on for the shares, and not for the counts.", "The d shell of Sr is wide enough to take in part of the neighbours' states, so its weight at the Fermi level can be too high.", "These states are calculated without spin–orbit coupling, which would split Ir 5d."], "values": {"filled_shells": {"Ir 5d": {"electrons_per_atom": 8.2, "centre_eV": -2.81, "lower_mark_eV": -5.0, "upper_mark_eV": -1.1}, "Pd 4d": {"electrons_per_atom": 9.3, "centre_eV": -3.45, "lower_mark_eV": -4.8, "upper_mark_eV": -2.0}, "Ge 4s": {"electrons_per_atom": 1.5, "centre_eV": -9.02, "lower_mark_eV": -10.5, "upper_mark_eV": -3.6}, "Ge 4p": {"electrons_per_atom": 2.9, "centre_eV": -3.41, "lower_mark_eV": -5.7, "upper_mark_eV": -0.5}}, "states_at_the_fermi_level_per_eV_per_atom": 0.54, "mean_states_per_eV_per_atom_in_ranges_from_the_fermi_level": {"−1.5 to 0 eV": 0.49, "−0.3 to 0 eV": 0.55, "0 to 0.3 eV": 0.52, "0 to 1.5 eV": 0.42}, "shares_at_the_fermi_level_percent": {"Ge 4p": 37, "Ir 5d": 21, "Sr 4d": 18, "Pd 4d": 13, "Ge 4s": 4, "the rest": 7}, "states_at_the_fermi_level_per_eV_per_atom_of_its_element": {"Sr 4d": 0.47, "Ir 5d": 0.58, "Pd 4d": 0.34, "Ge 4s": 0.059, "Ge 4p": 0.49}}, "structure": {"origin_choice": 2, "cell": {"a": 4.442, "c": 9.8}, "sites": [["Sr", "2c", 0.25, 0.25, 0.2519], ["Ir", "2c", 0.25, 0.25, 0.623], ["Pd", "2a", 0.75, 0.25, 0], ["Ge", "2b", 0.75, 0.25, 0.5], ["Ge", "2c", 0.25, 0.25, 0.8723]], "relaxed_in": "r²SCAN", "starting_structure": "a calculated one from the Open Quantum Materials Database"}, "ground_state": {"method": "r²SCAN", "program": "our DFT code", "energy_above_hull_meV_per_atom": 38, "magnetic_order": "none"}, "notes_on_the_results": {"notes": ["Within 1.5 eV of the Fermi level the density of states, per eV and atom and averaged over about 0.1 eV, is highest (0.62) at −0.65 eV. Within 1.5 eV of the Fermi level it is lowest (0.29) at −1.45 eV."]}, "run_times": {"this_property": ["Our DFT code, r²SCAN single point with density of states, 2 runs (10 atoms, 256 k-points, 1,575-point k-mesh for the density of states): 18 to 20 s each on 16 vCPUs (AMD EPYC).", "Of these, the runs added for the analysis of the shells (methods run: r²SCAN) used 4.8 vCPU-minutes.", "Of these, the runs added for the analysis of the Fermi level (methods run: r²SCAN) used 5.3 vCPU-minutes.", "A calculation may also rest on runs that weren't added for it."]}}